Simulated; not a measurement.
{"title": "COF₂ breaking the last Si–N back bond of (*N)SiF₃, on β-Si₃N₄(0001) with 6.0 NH₂ and 6.0 NH per nm² (after 2 HF)", "sort": "cleavage of the last back bond", "process": "chemical etching, by neutral molecules or atoms in a vacuum, with no ions, light or solvent", "equation": "(*N)SiF₃ + COF₂(g) → *N(COF) + SiF₄(g)", "notation": "A star marks an atom that is bound to the rest of the solid, a dot a dangling bond, and (g) one molecule or atom in the gas.", "surface": "β-Si₃N₄(0001) with 6.0 NH₂ and 6.0 NH per nm². On the reacting Si atom, F took the place of NH₂. The surface had already been through (*N)₂(*NH)SiF + HF(g) → (*N)₂SiF₂···*NH₂. Then came (*N)₂SiF₂ + HF(g) → (*N)SiF₃ + *NH. Each earlier step gave the lowest such product that a search found, whatever its barrier. In the form from which the energies count, the reacting atom also has a dative bond (Si85–N99), which the step's equation leaves out.", "molecules": ["COF₂, carbonyl fluoride"], "series": [{"series": "A molecule breaks one of a surface atom's bonds (the proton's relay: none; the surface: β-Si₃N₄(0001) with 6.0 NH₂ and 6.0 NH per nm²; the site: 1; the bond: to *N (a back bond); the atom's end groups: F₃; the atom's bonds to the solid: 1; the earlier steps: 2 × HF)", "what_changes": "the etchant", "here": "COF₂"}, {"series": "A molecule breaks one of a surface atom's bonds (the etchant: COF₂; the proton's relay: none; the atom's end groups: F₃; the atom's bonds to the solid: 1; the earlier steps: 2 × HF; the kind of bond: one to the solid)", "what_changes": "the surface and its site", "here": "β-Si₃N₄(0001) with 6.0 NH₂ and 6.0 NH per nm²; site 1; (*N)SiF₃; bond to *N (a back bond)"}, {"series": "A molecule breaks one of a surface atom's bonds (the etchant: COF₂; the proton's relay: none; the surface: β-Si₃N₄(0001) with 6.0 NH₂ and 6.0 NH per nm²; the site: 1; the atom's end groups at first: F; the kind of bond: one to the solid; the earlier steps' gas: HF)", "what_changes": "the number of earlier steps on that atom", "here": "2, (*N)SiF₃, bond to *N (a back bond)"}], "method": {"slab": "The slab was cut from the bulk crystal, with five atomic planes. Its lowest layers are held at the bulk's places, and their cut bonds are capped with H. Its top was annealed with the learned potential PET-MAD-S 1.6, and r²SCAN+rVV10 then chose among several forms. For this record DFT relaxed all but the 60 held atoms of the slab's 161 (Si₄₅N₆₈H₄₅F₃), in a periodic cell of 13.16 by 13.16 Å at 120° (1.50 nm²) that is 25 Å high. The cell's sides and the held atoms' places were set beforehand, with our DFT code, another plane-wave PAW code.", "dft": "Plane-wave PAW DFT in VASP 6.6.1, with a cutoff of 500 eV, the Γ point alone, Gaussian smearing of 0.01 eV and a dipole correction. Each gas is one molecule in a box, at the same cutoff. The PAW datasets are VASP's C_GW_new, F_GW_new, H_GW, N_GW_new, O_GW_new and Si, whose projectors are applied in real space on slabs. Structures were converged on r²SCAN+rVV10's own forces, to 0.03 eV/Å unless a doubt says otherwise, by our optimiser, in which a learned potential only chooses the next point. Each energy is then a single point from a fresh start, with its total moment held at a whole number. Where a closed shell on a slab had orbitals that polarise easily, or a narrow gap, a start with opposed moments was tried too, and a triplet if that won, if the gap was narrow or, in r²SCAN+rVV10, if one atom had filled and empty levels close together. A molecule with a small gap was tried at other total moments. Other methods began from r²SCAN+rVV10's moments, and on a slab kept an open shell's total. The lowest state is given, and that search can miss a lower one. The values in HSE06-D3(BJ), rev-vdW-DF2 and RPBE are such single points on r²SCAN+rVV10's structures, and not those methods' own minima or saddles. RPBE has no dispersion term, so can put a state that dispersion binds, as it does a large adsorbed molecule, far too high. Short launches in RPBE start each run, seed its spins, and print the charges of r²SCAN+rVV10's orbitals, which they then hold still. Their energies and forces, of which VASP can warn, aren't used. HSE06's exact exchange is on VASP's coarser grid (PRECFOCK = Fast), which by an estimate puts about 1% of such cases off by 0.02 to 0.05 eV, or over 10% of a small value.", "search": "Paths were searched with the potential PET-MAD (PET-MAD-S 1.6, learned from r²SCAN without spin), with D3(BJ) added. From 1 choice of reacting atoms it relaxed 168 poses with the bonds half made, tried to climb from 19 of them to saddles, and drove the bonds from 16 other starts, and found 4 paths, repeats included. 2 of the lowest paths were then tried in DFT. The record gives one that runs downhill from the gas if there is one, and otherwise the lowest, preferring those without side reactions. Each saddle has a negative curvature in DFT, and was followed down on both sides. A lower path, or another reaction altogether, may exist. Any barrier between the gas and the path's start wasn't searched for in DFT. Beside those counts, a second search from 29 new starts, with another learned potential, offered DFT no further path. The lowest product was also sought by a second search, from new starts.", "clusters": "A value “on a cluster” is the slab's in HSE06-D3(BJ), plus the named method's less HSE06-D3(BJ)'s on CH12F5N3OSi4, which is cut from each structure around the reacting atoms, with H on its 8 cut bonds. A gas is its own cluster. Those runs are PySCF's, all-electron and scalar-relativistic (X2C), with density fitting and no counterpoise correction. The functionals are in x2c-TZVPPall with added diffuse functions, and the VV10 and rVV10 terms are evaluated on densities that were converged without them. Whatever the cluster leaves out, such as most of a molecule's binding by dispersion, stays the hybrid's. As a test of the cut, the change from r²SCAN+rVV10 to HSE06-D3(BJ) in the reaction energy differs by 0.12 eV between cluster and slab, or 11% of that value. In six steps of deposition, ωB97M-V's values on a cluster lay a mean 0.07 eV (6%) from its values on the whole slab in our DFT code, mostly binding more, and 0.19 eV (25%) for one adsorption.", "zero_point_terms": "They are harmonic, from the vibrations of 11 atoms at and around the reacting bonds, with all the others held. DFT's are from central differences of 0.03 Å, which soften the turning of an X–H, so that a free H₂'s or HF's reads up to about 200i cm⁻¹. "}, "known_errors": ["Where 17 saddles from the same search were set against experiments, mostly for small molecules on silicon and metals, r²SCAN+rVV10's energy from the gas was off by 0.38 eV on average (70% of their mean size), and too low in 16. Against seven measured activation energies of eliminations from silanes, halodisilanes and germanes in the gas, r²SCAN+rVV10 with zero-point terms was off by 0.18 eV on average (8%), and missed our mark on the changes between like reactions (0.28 eV off, or about 100% of their mean size). On those molecules ωB97M-V (7%) and CCSD(T) (5%) met our marks. The highest step of one atom's removal didn't predict the measured activation energies of eight whole etches of Si and SiO₂, and missed our mark. Three of those, all by halogens or their atoms, had a stage for which no path to a stable product was found, and the other five were off by 0.8 eV on average (about 80%). These checks, and any counts of repeated searches, are from calculations in our DFT code, another code. The quickest 26 of 28 steps that were searched afresh in both codes had the same sort of outcome, though in one a search found only a part of the path. Their r²SCAN+rVV10 barriers and other energies differed by a mean 0.018 eV (under 2%), and by at most 0.05 eV but for two reaction energies (0.13 and 0.28 eV), whose searches probably found different products. The other 2 weren't compared.", "In a random 44 steps with a whole barrier, a harder search from another seed moved that by a mean 0.04 eV (3%), and lowered no highest saddle by over 0.05 eV, but in two it found only a barrier 0.3 or 0.5 eV (5 or 48%) higher. Of eight with a partial or stray path, it lowered one by 1.05 eV (75% of those barriers' mean). Of 11 with no barrier, it gave a saddle in one. ", "Energies are electronic ones, extrapolated to no smearing, with no zero-point, thermal or entropy terms and no spin–orbit coupling. They hold for this slab and coverage, and the slab's size wasn't varied for this case.", "A surface that earlier steps prepared may not be in its lowest form. "], "doubts": ["The crystal's own narrow channels run straight through the slab, to its held back.", "Some of these results are doubtful; see the notes after them."], "reacting_bonds": {"mechanism_searched": "The reacting Si atom gains F, and the N atom from which it parts gains COF.", "site_and_mechanism": "directly", "bonds_to_form": ["Si85–F164", "N94–C162"], "bonds_to_break": ["F164–C162", "Si85–N94"]}, "outcome": "Three saddles were found on the path.", "values": [{"quantity": "barrier, for a later part of the step", "definition": "The energy of saddle 1 less that of the adsorbed complex. It's the path's largest rise from a minimum to a later saddle. The path itself starts 0.31 eV above the latter, and no barrier between those two was calculated.", "eV": {"r²SCAN+rVV10": 2.35, "HSE06-D3(BJ)": 2.66, "rev-vdW-DF2": 2.27, "RPBE": 2.66, "ωB97M-V on a cluster": 2.64}, "agreement": "The slab's 3 methods with dispersion span 0.39 eV, or 17% of r²SCAN+rVV10's value.", "zero_point_term_to_add_eV": {"r²SCAN+rVV10": -0.04}}, {"quantity": "saddle's energy from the gas, for a later part of the step", "definition": "The energy of saddle 1 less that of the reactants apart. It's negative where the saddle lies below the gas's level.", "eV": {"r²SCAN+rVV10": 1.89, "HSE06-D3(BJ)": 2.3, "rev-vdW-DF2": 1.92, "RPBE": 2.74, "ωB97M-V on a cluster": 2.24}, "agreement": "The slab's 3 methods with dispersion agree on the sign, and span 0.41 eV, or 22% of r²SCAN+rVV10's value. RPBE, without dispersion, has the same sign as r²SCAN+rVV10.", "zero_point_term_to_add_eV": {"r²SCAN+rVV10": -0.01}}, {"quantity": "reverse barrier, for a part of the step", "definition": "The energy of saddle 1 less that of the path's end. It's the largest such rise on the way back from the path's end.", "eV": {"r²SCAN+rVV10": 3.12, "HSE06-D3(BJ)": 3.25, "rev-vdW-DF2": 2.96, "RPBE": 3.32, "ωB97M-V on a cluster": 3.31}, "agreement": "The slab's 3 methods with dispersion span 0.29 eV, or 9% of r²SCAN+rVV10's value.", "zero_point_term_to_add_eV": {"r²SCAN+rVV10": -0.06}}, {"quantity": "largest rise", "definition": "Each method's own largest rise from one state to a later one, between the reactants and the products, among the states that it calculated. In r²SCAN+rVV10 it's from the adsorbed complex to saddle 1.", "eV": {"r²SCAN+rVV10": 2.35, "HSE06-D3(BJ)": 2.66, "rev-vdW-DF2": 2.27, "RPBE": 2.74, "ωB97M-V on a cluster": 2.64}, "agreement": "The slab's 3 methods with dispersion span 0.39 eV, or 17% of r²SCAN+rVV10's value.", "zero_point_term_to_add_eV": {"r²SCAN+rVV10": -0.04}}, {"quantity": "adsorption energy", "definition": "The energy of the adsorbed complex less that of the reactants apart. It's negative where the gas binds, before it reacts. Only places near the reacting sites were searched.", "eV": {"r²SCAN+rVV10": -0.46, "HSE06-D3(BJ)": -0.36, "rev-vdW-DF2": -0.35, "RPBE": 0.08, "ωB97M-V on a cluster": -0.4}, "agreement": "The slab's 3 methods with dispersion agree on the sign, and span 0.11 eV, or 24% of r²SCAN+rVV10's value. RPBE, without dispersion, has the opposite sign to r²SCAN+rVV10.", "zero_point_term_to_add_eV": {"r²SCAN+rVV10": 0.03}}, {"quantity": "reaction energy", "definition": "The energy of the products apart less that of the reactants apart. It's negative where the step releases energy. The surface after was relaxed from this path's end, and may not be in its lowest form.", "eV": {"r²SCAN+rVV10": -1.09, "HSE06-D3(BJ)": -0.89, "rev-vdW-DF2": -1.03, "RPBE": -1.32, "ωB97M-V on a cluster": -0.96}, "agreement": "The slab's 3 methods with dispersion agree on the sign, and span 0.20 eV, or 18% of r²SCAN+rVV10's value. RPBE, without dispersion, has the same sign as r²SCAN+rVV10.", "zero_point_term_to_add_eV": {"r²SCAN+rVV10": 0.01}}, {"quantity": "reaction energy to the lowest product found", "definition": "The same equation's energy, to the lowest product of a separate search over sites and conformers, which a learned potential proposed and DFT relaxed. No path to that product was calculated. This case's series take this value. Its route or site: directly. In it N94 is bonded to C162, Si91 and Si88; C162 is bonded to O163, N94 and F165.", "eV": {"r²SCAN+rVV10": -1.16, "HSE06-D3(BJ)": -0.94, "rev-vdW-DF2": -1.11, "RPBE": -1.42}, "agreement": "The slab's 3 methods with dispersion agree on the sign, and span 0.22 eV, or 19% of r²SCAN+rVV10's value. RPBE, without dispersion, has the same sign as r²SCAN+rVV10."}, {"quantity": "reaction energy before anything leaves", "definition": "The energy of the path's end less that of the reactants apart. In r²SCAN+rVV10 the path's end lies 0.39 eV above the lowest adsorbed product found.", "eV": {"r²SCAN+rVV10": -1.23, "HSE06-D3(BJ)": -0.95, "rev-vdW-DF2": -1.04, "RPBE": -0.58, "ωB97M-V on a cluster": -1.07}, "agreement": "The slab's 3 methods with dispersion agree on the sign, and span 0.28 eV, or 23% of r²SCAN+rVV10's value. RPBE, without dispersion, has the same sign as r²SCAN+rVV10.", "zero_point_term_to_add_eV": {"r²SCAN+rVV10": 0.05}}, {"quantity": "desorption energy of what leaves", "definition": "The energy of the products apart less that of the path's end. It includes the surface's relaxation afterwards, and no barrier to it was searched for. In r²SCAN+rVV10 the path's end lies 0.39 eV above the lowest adsorbed product found.", "eV": {"r²SCAN+rVV10": 0.14, "HSE06-D3(BJ)": 0.06, "rev-vdW-DF2": 0.01, "RPBE": -0.74, "ωB97M-V on a cluster": 0.11}, "agreement": "The slab's 3 methods with dispersion agree on the sign, and span 0.13 eV, or 93% of r²SCAN+rVV10's value. RPBE, without dispersion, has the opposite sign to r²SCAN+rVV10.", "zero_point_term_to_add_eV": {"r²SCAN+rVV10": -0.04}}, {"quantity": "reaction energy to the lowest adsorbed product found", "definition": "The energy of a lower form of the path's end less that of the reactants apart. DFT had met it in this case's searches, and relaxed it again, but no path to it is given. The atoms that are to leave lie up to 3.6 Å from their places at the path's end, and the others up to 0.3 Å. No bond's length differs by over 15%.", "eV": {"r²SCAN+rVV10": -1.62, "HSE06-D3(BJ)": -1.31, "rev-vdW-DF2": -1.39, "RPBE": -0.87}, "agreement": "The slab's 3 methods with dispersion agree on the sign, and span 0.31 eV, or 19% of r²SCAN+rVV10's value. RPBE, without dispersion, has the same sign as r²SCAN+rVV10.", "zero_point_term_to_add_eV": {"r²SCAN+rVV10": 0.05}}, {"quantity": "desorption energy from the lowest adsorbed product found", "definition": "The energy of the products apart less that of this adsorbed product. It includes the surface's relaxation afterwards, and no barrier to it was searched for. It ends at the path's own surface after the step.", "eV": {"r²SCAN+rVV10": 0.53, "HSE06-D3(BJ)": 0.43, "rev-vdW-DF2": 0.36, "RPBE": -0.45}, "agreement": "The slab's 3 methods with dispersion agree on the sign, and span 0.17 eV, or 32% of r²SCAN+rVV10's value. RPBE, without dispersion, has the opposite sign to r²SCAN+rVV10.", "zero_point_term_to_add_eV": {"r²SCAN+rVV10": -0.04}}], "notes": ["The search met a form of the surface 0.11 eV below the one that it began from, and energies count from the lower. A state that doesn't share that form may be too high by about as much.", "Where two minima follow each other on the path, the saddle between them wasn't located. They can differ in conformation or in bonding."], "states": {"about": "All of these are r²SCAN+rVV10's, unless a key names another method. An atom's number is its place in the cell, and a bonded neighbour is any atom within about 1.3 times the sum of the covalent radii, which at a saddle can be a mere contact. Energies count from the surface before the step, with any arriving gas far away. An imaginary wavenumber is from DFT's curvature along a direction that the optimiser's model gave, so its size is roughly a lower limit. Stiff vibrations are the harmonic ones above 1300 cm⁻¹, of the atoms around the reacting bonds alone. A slab's gap and edges are those of the whole thin slab at its k-points, surface states and underside included, so they aren't the material's own. Where a molecule has no bound empty level, its LUMO is a state of its box. The dipole is the whole cell's, and is positive where its positive end is on top. Bader's charges are from VASP's smooth valence density, in basins that critic2 found, and in tests lay up to 0.23 e from those of our DFT code (about 6% of Si's, and 10% of H's). ", "in_order": [{"state": "the surface before the step", "is": "a minimum", "lengths_Å": {"Si85–N94": 1.79}, "bonded_neighbours_Å": {"Si85": "F160 1.65, F157 1.66, F158 1.66, N94 1.79, N148 1.98, N99 2.27", "N94": "Si91 1.69, Si88 1.72, Si85 1.79"}, "bader_charges_e": {"Si85": 3.22, "N94": -2.29}, "gap_eV": {"r²SCAN+rVV10": 4.17, "HSE06-D3(BJ)": 4.73}, "band_edges_from_the_vacuum_eV": {"r²SCAN+rVV10": {"highest_filled": -5.11, "lowest_empty": -0.93}, "HSE06-D3(BJ)": {"highest_filled": -5.71, "lowest_empty": -0.98}}, "dipole_e_Å": 0.04}, {"state": "the arriving gas", "is": "a molecule of COF₂", "lengths_Å": {"F164–C162": 1.32}, "stiff_vibrations_per_cm": [1967], "bonded_neighbours_Å": {"C162": "O163 1.17, F164 1.32, F165 1.32", "F164": "C162 1.32"}, "bader_charges_e": {"C162": 2.46, "F164": -0.65}, "homo_lumo_gap_eV": {"r²SCAN+rVV10": 7.49, "HSE06-D3(BJ)": 9.05}}, {"state": "the adsorbed complex", "is": "a minimum off the path, the lowest that was found with the gas whole, which may lie at another site", "energy_eV": -0.46, "lengths_Å": {"F164–C162": 1.3, "C162–F158": 2.54, "O163–H142": 2.19}, "stiff_vibrations_per_cm": [1925], "bonded_neighbours_Å": {"H142": "N141 1.01", "F158": "Si85 1.67", "C162": "O163 1.18, F164 1.30, F165 1.32", "O163": "C162 1.18", "F164": "C162 1.30"}, "bader_charges_e": {"H142": 0.46, "F158": -0.86, "C162": 2.48, "O163": -1.2, "F164": -0.65, "sum over the atoms from the gas": -0.02}, "gap_eV": {"r²SCAN+rVV10": 3.85, "HSE06-D3(BJ)": 4.67}, "dipole_e_Å": 0.13}, {"state": "the path's start", "is": "a minimum", "energy_eV": -0.15, "lengths_Å": {"Si85–F164": 5.49, "N94–C162": 4.36, "F164–C162": 1.31, "Si85–N94": 1.68}, "other_bonds_since_the_reactants": "Si85–N99 and Si85–N148 parted"}, {"state": "saddle 1", "is": "a saddle", "energy_eV": 1.89, "lengths_Å": {"Si85–F164": 3.7, "N94–C162": 1.94, "F164–C162": 1.35, "Si85–N94": 1.78}, "angles_deg": {"C162–F164–Si85": 26, "N94–Si85–F164": 42, "F164–C162–N94": 106, "Si85–N94–C162": 87}, "imaginary_wavenumber_per_cm": 304, "stiff_vibrations_per_cm": [1642], "bonded_neighbours_Å": {"Si85": "F160 1.58, F158 1.59, F157 1.60, N94 1.78, O163 2.22", "N94": "Si85 1.78, Si88 1.89, Si91 1.97", "C162": "O163 1.22, F164 1.35, F165 1.36", "F164": "C162 1.35"}, "bader_charges_e": {"Si85": 3.22, "N94": -1.97, "C162": 2.24, "F164": -0.67}, "gap_eV": {"r²SCAN+rVV10": 3.46, "HSE06-D3(BJ)": 4.46}, "dipole_e_Å": 0.1, "other_bonds_since_the_reactants": "Si85–O163 formed, and Si85–N99 and Si85–N148 parted"}, {"state": "intermediate 1", "is": "a minimum", "energy_eV": 1.43, "lengths_Å": {"Si85–F164": 3.53, "N94–C162": 1.52, "F164–C162": 1.37, "Si85–N94": 1.91}, "other_bonds_since_the_reactants": "Si85–C162 and Si85–O163 formed, and Si85–N99 and Si85–N148 parted"}, {"state": "saddle 2", "is": "a saddle", "energy_eV": 1.52, "lengths_Å": {"Si85–F164": 3.59, "N94–C162": 1.48, "F164–C162": 1.37, "Si85–N94": 2.14}, "angles_deg": {"C162–F164–Si85": 21, "N94–Si85–F164": 41, "F164–C162–N94": 116, "Si85–N94–C162": 79}, "bonded_neighbours_Å": {"Si85": "F160 1.59, F158 1.60, F157 1.60, O163 1.71, N94 2.14, C162 2.36", "N94": "C162 1.48, Si88 1.92, Si91 2.00, Si85 2.14", "C162": "O163 1.34, F164 1.37, F165 1.38, N94 1.48, Si85 2.36", "F164": "C162 1.37"}, "bader_charges_e": {"Si85": 3.23, "N94": -1.74, "C162": 2.08, "F164": -0.68}, "gap_eV": {"r²SCAN+rVV10": 4.18, "HSE06-D3(BJ)": 4.76}, "dipole_e_Å": -0.01, "other_bonds_since_the_reactants": "Si85–O163 formed, and Si85–N99 and Si85–N148 parted"}, {"state": "intermediate 2", "is": "a minimum", "energy_eV": -0.39, "lengths_Å": {"Si85–F164": 3.14, "N94–C162": 1.37, "F164–C162": 1.43, "Si85–N94": 3.85}, "other_bonds_since_the_reactants": "Si85–O163 formed, and Si85–N99 and Si85–N148 parted"}, {"state": "intermediate 3", "is": "a minimum", "energy_eV": -0.39, "lengths_Å": {"Si85–F164": 2.77, "N94–C162": 1.37, "F164–C162": 1.46, "Si85–N94": 3.83}, "other_bonds_since_the_reactants": "Si85–O163 formed, and Si85–N99 and Si85–N148 parted"}, {"state": "saddle 3", "is": "a saddle", "energy_eV": -0.28, "lengths_Å": {"Si85–F164": 2.25, "N94–C162": 1.33, "F164–C162": 1.66, "Si85–N94": 3.67}, "angles_deg": {"C162–F164–Si85": 79, "N94–Si85–F164": 42, "F164–C162–N94": 112, "Si85–N94–C162": 26}, "imaginary_wavenumber_per_cm": 208, "stiff_vibrations_per_cm": [1397], "bonded_neighbours_Å": {"Si85": "F158 1.57, F157 1.57, F160 1.58, F164 2.25, O163 1.66", "N94": "C162 1.33, Si91 1.83, Si88 1.84", "C162": "N94 1.33, F165 1.34, F164 1.66, O163 1.36", "F164": "C162 1.66, Si85 2.25"}, "bader_charges_e": {"Si85": 3.28, "N94": -1.83, "C162": 2.1, "F164": -0.66}, "gap_eV": {"r²SCAN+rVV10": 4.15, "HSE06-D3(BJ)": 4.68}, "dipole_e_Å": 0.03, "other_bonds_since_the_reactants": "Si85–O163 formed, and Si85–N99 and Si85–N148 parted"}, {"state": "the path's end", "is": "a minimum", "energy_eV": -1.23, "lengths_Å": {"Si85–F164": 1.66, "N94–C162": 1.3, "F164–C162": 2.58, "Si85–N94": 3.85}, "stiff_vibrations_per_cm": [1366, 1624], "bonded_neighbours_Å": {"Si85": "F158 1.59, F157 1.60, F160 1.66, F164 1.66, O163 1.79", "N94": "C162 1.30, Si91 1.85, Si88 1.88", "C162": "O163 1.28, N94 1.30, F165 1.33", "F164": "Si85 1.66"}, "bader_charges_e": {"Si85": 3.3, "N94": -1.82, "C162": 2.2, "F164": -0.85}, "gap_eV": {"r²SCAN+rVV10": 3.23, "HSE06-D3(BJ)": 4.28}, "dipole_e_Å": -0.35, "other_bonds_since_the_reactants": "Si85–O163 formed, and Si85–N99 and Si85–N148 parted"}, {"state": "the surface after the step", "is": "a minimum", "lengths_Å": {"N94–C162": 1.34}, "stiff_vibrations_per_cm": [1751], "bonded_neighbours_Å": {"N94": "C162 1.34, Si91 1.81, Si88 1.83", "C162": "O163 1.21, N94 1.34, F165 1.38"}, "bader_charges_e": {"N94": -1.85, "C162": 2.12}, "gap_eV": {"r²SCAN+rVV10": 3.99, "HSE06-D3(BJ)": 4.45}, "band_edges_from_the_vacuum_eV": {"r²SCAN+rVV10": {"highest_filled": -4.66, "lowest_empty": -0.67}, "HSE06-D3(BJ)": {"highest_filled": -5.27, "lowest_empty": -0.82}}, "dipole_e_Å": 0.42}, {"state": "the leaving gas", "is": "a molecule of SiF₄", "lengths_Å": {"Si85–F164": 1.56}, "bonded_neighbours_Å": {"Si85": "F160 1.56, F158 1.56, F157 1.56, F164 1.56", "F164": "Si85 1.56"}, "bader_charges_e": {"Si85": 3.3, "F164": -0.82}, "homo_lumo_gap_eV": {"r²SCAN+rVV10": 10.5, "HSE06-D3(BJ)": 11.51}}]}, "structures": {"about": "Positions in Å of the reacting groups and the atoms that hold them, with the vacuum along +z. The minima and saddles are r²SCAN+rVV10's. The slab is periodic in its plane, so two bonded atoms may be printed a cell apart.", "the path's start": "Si85 1.94 2.87 14.83; Si88 3.97 4.06 13.09; Si91 1.14 5.22 13.10; N94 2.25 3.93 13.57; F157 2.15 1.33 14.49; F158 3.01 3.07 16.00; F160 0.57 2.92 15.62; C162 4.02 6.50 16.62; O163 4.58 5.80 17.38; F164 4.53 7.56 16.03; F165 2.74 6.43 16.30", "saddle 1": "Si85 2.44 3.01 15.30; Si88 4.26 3.99 13.16; Si91 1.17 5.22 13.15; N94 2.64 4.31 14.09; F157 1.83 1.74 14.54; F158 3.75 2.28 15.82; F160 1.31 3.25 16.38; C162 3.12 5.46 15.58; O163 3.46 4.64 16.42; F164 4.00 6.36 15.09; F165 2.00 6.20 15.81", "saddle 2": "Si85 2.41 2.90 15.69; Si88 4.22 3.97 13.16; Si91 1.13 5.27 13.14; N94 2.60 4.33 14.12; F157 2.28 1.74 14.59; F158 3.08 1.95 16.80; F160 0.92 3.14 16.16; C162 2.96 5.16 15.30; O163 3.29 4.26 16.24; F164 3.94 6.10 15.10; F165 1.94 5.95 15.77", "saddle 3": "Si85 3.53 2.68 16.89; Si88 4.02 4.07 13.10; Si91 1.11 5.23 13.11; N94 2.28 3.95 13.67; F157 4.50 3.85 17.28; F158 2.36 2.52 17.92; F160 4.43 1.39 17.06; C162 2.15 3.36 14.86; O163 3.09 2.49 15.30; F164 2.32 4.43 16.12; F165 0.94 2.89 15.23", "the path's end": "Si85 3.22 1.48 16.38; Si88 4.01 4.06 13.07; Si91 1.07 5.31 13.11; N94 2.21 3.94 13.59; F157 4.80 1.45 16.68; F158 2.18 1.01 17.49; F160 3.29 -0.01 15.65; C162 1.95 3.07 14.51; O163 2.63 2.02 14.78; F164 3.13 3.08 16.81; F165 0.89 3.18 15.29"}, "notes_on_the_results": {"doubts": ["By the path's start, Si85–N99 and Si85–N148 parted too. The equation doesn't show that, and the energies include it.", "By the path's start F157, F158 and F160 have already moved by over 1 Å, with Si85–N148 parted. No saddle was located for that, and one may lie higher.", "DFT also followed a path whose top lies 0.59 eV lower. It was passed over for a side reaction or for its product, so there may be an easier way.", "At the path's end what is to leave is still bonded to an overfull atom (Si85–O163). No sound way on from there was found, so a higher saddle may follow."]}, "run_times": ["search for the lowest product with the learned potential PET-MAD and D3(BJ), 4 runs (159 to 165 atoms): 529 to 945 s each on 16 vCPUs (AMD EPYC, Intel Xeon).", "relaxations with the learned potential PET-MAD and D3(BJ) (161 atoms): 590 s on 8 vCPUs (Intel Xeon).", "search for the step's paths with the learned potential PET-MAD and D3(BJ) (165 atoms): 7,065 s on 16 vCPUs (AMD EPYC).", "starts for a second search with the learned potential PET-MAD and D3(BJ) (165 atoms): 558 s on 8 vCPUs (Intel Xeon).", "searches for saddles and their ends with a learned potential, and not DFT (165 atoms): 110 s on one shared H100.", "first guesses at the step's saddles with the learned potential PET-MAD and D3(BJ) (165 atoms): 705 s on 16 vCPUs (AMD EPYC).", "relaxations with a learned potential, and not DFT (160 atoms): 70 s on one shared H100.", "checks of the proposed structures with the learned potential PET-MAD and D3(BJ) (165 atoms): 40 s on 8 vCPUs (Intel Xeon).", "single points of a molecule or a capped cluster in HSE06-D3(BJ), ωB97M-V, r²SCAN+rVV10, in a triple-zeta basis, in PySCF, 4 runs (4 to 22 atoms): 21 to 218 s each on 8 vCPUs (AMD EPYC, Intel Xeon).", "single points of a molecule or a capped cluster in HSE06-D3(BJ), ωB97M-V, r²SCAN+rVV10, in a triple-zeta basis, in PySCF, 5 runs (26 atoms): 208 to 280 s each on 16 vCPUs (AMD EPYC, Intel Xeon)."]}